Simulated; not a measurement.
{"formula": "Cu3Se2", "space_group": "P-42_1m", "property": "phonon-limited electrical resistivity", "method": {"name": "An attempt at harmonic phonons and their coupling to each spin's electrons by linear response in PBEsol, without spin–orbit coupling", "program": "dft", "known_error": "It leaves out magnons and disorder of the spins, and in our tests it gave 0.24 to 0.79 times the measured resistivities of seven magnets that are ordered at 300 K, and Fe's current a polarisation of 21%, against 77% measured in a film (arXiv:2412.20531)."}, "notes": ["It's in PBEsol since we don't run r²SCAN's linear response on magnets."], "caution": "The crystal's structure or ground state is in some doubt; see the notes after the results.", "values": {"resistivity_300K_microohm_cm": null}, "structure": {"cell": {"a": 6.336, "c": 4.32}, "sites": [["Cu", "2a", 0, 0, 0], ["Cu", "4e", 0.145, 0.645, 0.2396], ["Se", "4e", 0.2697, 0.7697, 0.7356]], "relaxed_in": "r²SCAN", "starting_structure": "a measured one from the Crystallography Open Database"}, "ground_state": {"method": "r²SCAN", "program": "dft", "energy_above_hull_meV_per_atom": 0, "magnetic_order": "ferromagnetic", "kind_of_order_is_decided_in_this_method": false}, "notes_on_the_results": {"notes": ["No value is given. PBEsol loses its moments, so the response would be of another state than the ground state's. Either state may be the real one.", "The remaining notes are on the crystal's structure and ground state.", "The magnetic order is undecided, since the lowest states are too close to rank with confidence. DFT often gives a metal weak moments that the real one lacks, so this one's may not be real."]}, "run_times": {"this_property": ["PBEsol single point, 3 runs (10 atoms): from 15 s (48 k-points, spin-polarised) to 53 s (504 k-points, spin-polarised) on 4 vCPUs (AMD EPYC), summing to 96 s.", "PBEsol relaxation (10 atoms, 216 k-points, spin-polarised, 6 steps): 18 s on 16 vCPUs (AMD EPYC).", "Together these used 11 vCPU-minutes."]}}